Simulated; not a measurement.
{"material": "amorphous SiO₂/largely crystalline HfO₂ with an oxide layer of 50% Lu and 50% P", "family": "dipole layers between amorphous silica and largely crystalline hafnia", "design": {"dopant": "P", "codopant": "Lu", "share": 50}, "added_cations_1e14_per_cm2": {"Lu": 3.63, "P": 3.63}, "method": "Learned potentials made this structure. NEP89 quenched the two films, and PET-MAD relaxed them, and then, with every mass set to 25 u, melted the middle of the stack at 5000 K, held it at 3200 K for 4.5 ps, cooled it to 1400 K in 9 ps and then to 100 K, and relaxed it. r²SCAN at 500 eV (PAW, Γ point, dipole correction) then relaxed it for up to 12 steps, towards 0.12 eV/Å. Atoms tagged 0 stayed where the potentials put them, and those tagged 2 moved as one body. The undoped stacks' and crystalline oxides' values were calculated beforehand in the DFT code, with the same PAW files. A threshold shift is the vacuum step of a blank, which is the same stack with a layer of HfO₂, less this stack's. In trials with P alone, no chain of bonds joined the silica to the hafnia in 3 of 16 cells. The shift of such a cell is that of two separate faces with the oxide between them, and not of a bonded gate stack.", "check_against_measurements": "This method missed its check: for six elements, differences between mean shifts were 0.32 V off, where 0.25 was allowed and predicting no change gives 0.44. That supports a large change's direction, and not its size. The other quantities are unchecked. No measured shift was compared for Lu. No measured shift was compared for P.", "limits": "There is no silicon channel, gate metal or fixed charge, and the layer was put at the interface by hand. The potentials have no explicit long-range electrostatics. PET-MAD's energies favour large dipoles more than r²SCAN's do, so it probably exaggerates differences between layers. The slab's free faces can set its gap. The melt's height is fixed by an assumed volume for each oxide, which the added thickness mostly repeats.", "note": "This is one small glass. Its step scatters from glass to glass by 0.6 to 1.2 V, depending on the layer, so only the mean of many is a prediction. A state's shares are as the DFT code divides it among the atoms, and another division would give other shares.", "zero_of_the_shifts": "The blank only adds HfO₂ to HfO₂, which should shift nothing, yet its vacuum step lies 0.26 ± 0.05 V from that of the stack with no layer, for an unknown cause. So the zero of these shifts is unsure by about that much, and those from the blank were mostly more negative than the measured ones.", "threshold_shift_of_all_cells_V": {"mean": -0.295, "standard_error": 0.094, "cells": 126, "mean_from_the_stack_with_no_layer": -0.034}, "r2SCAN": {"vacuum_step_hafnia_less_silica_eV": -0.713, "slab_gap_eV": 4.093, "highest_filled_state_shares": {"Si": 0.0, "O": 0.95, "Hf": 0.05, "Lu": 0.0, "P": 0.0}, "lowest_empty_state_shares": {"Si": 0.0, "O": 0.41, "Hf": 0.57, "Lu": 0.02, "P": 0.0}, "threshold_shift_V": -1.066, "largest_force_left_eV_per_angstrom": 0.096, "dopants": {"Lu": {"effective_coordination_number": 5.45, "oxygen_bond_angstrom": 2.212, "share_of_its_oxygens_on_Si": 0.24, "share_of_its_oxygens_on_Hf": 0.59}, "P": {"effective_coordination_number": 3.88, "oxygen_bond_angstrom": 1.539, "share_of_its_oxygens_on_Si": 0.07, "share_of_its_oxygens_on_Hf": 0.6}}, "Si_O_Si_bridges": 46, "oxygens_on_one_Si": 4, "O_O_bonds": 0}, "structure_from_the_learned_potentials": {"cell_angstrom": [10.5, 10.5, 30.0], "elements": "Si O O Si O O O O O O O O O O Si O O O O Si O Si O Si O O O Si O O Si O Si Si O O O O O Si O O Si Si Si Si Si O O O O O O Si Si O O O Si Si Si Si O O O O O O Si Si O O O O O Hf O O Hf Hf O O O Hf Hf O Hf O Hf O O Hf O O O O O O O O O O Hf Hf O Hf O Hf Hf Hf O O Hf O O O O O O O O Hf O O O O O O Hf O O Hf O Hf Hf O Hf O Hf Hf Hf O O O Lu O O O O O O O Lu O Lu O O O P Lu P O O O O P P O", "tags": "011000001100101101111111010100100110011011101011111001101100001100000110122221121212221222111222221221211121111121112211121121211222111122212122111111111111111111111111", "positions_angstrom": [[5.218, 5.362, 8.175], [1.233, 6.185, 11.761], [8.08, 3.837, 9.473], [4.324, 3.213, 6.286], [1.137, 1.319, 6.102], [6.629, 0.207, 6.304], [0.399, 10.289, 8.256], [4.559, 6.758, 7.616], [2.515, 4.601, 10.04], [2.757, 1.544, 12.888], [2.836, 3.386, 5.644], [2.194, 7.564, 6.832], [0.84, 8.102, 10.072], [7.838, 1.337, 8.422], [1.603, 3.366, 9.49], [9.504, 6.088, 10.231], [4.456, 1.588, 6.415], [9.127, 9.378, 10.0], [6.288, 6.966, 11.909], [9.51, 1.643, 12.164], [5.481, 5.538, 9.737], [4.408, 9.806, 9.617], [3.57, 0.158, 10.698], [5.762, 2.807, 11.904], [0.028, 6.51, 5.684], [9.772, 0.048, 12.389], [10.154, 7.907, 7.837], [0.075, 7.021, 11.045], [5.563, 3.87, 5.41], [4.366, 4.037, 7.709], [1.7, 2.777, 13.313], [4.326, 9.26, 6.464], [7.028, 4.199, 6.112], [9.383, 4.787, 9.268], [9.708, 7.893, 12.086], [3.38, 8.829, 8.828], [7.637, 2.713, 6.32], [5.396, 8.96, 10.568], [4.318, 2.675, 11.157], [1.472, 2.885, 6.381], [3.907, 5.971, 11.779], [7.51, 9.329, 12.029], [6.119, 8.566, 11.95], [0.607, 7.782, 6.514], [2.502, 5.229, 11.545], [0.201, 0.11, 6.635], [9.059, 9.303, 11.644], [6.1, 4.39, 11.998], [0.299, 2.464, 12.688], [5.54, 2.296, 13.448], [7.014, 0.116, 14.468], [1.792, 2.91, 7.972], [9.182, 0.542, 6.323], [5.45, 5.71, 11.339], [7.943, 2.231, 9.781], [9.522, 5.233, 7.733], [6.692, 2.035, 10.804], [1.885, 2.087, 10.436], [10.381, 8.952, 9.069], [7.81, 1.194, 6.82], [5.103, 0.162, 6.856], [3.623, 8.076, 7.403], [0.105, 3.844, 9.695], [9.263, 1.748, 10.57], [5.194, 0.178, 8.464], [0.514, 9.245, 5.8], [6.644, 5.122, 7.407], [0.252, 3.848, 5.908], [9.777, 5.136, 6.146], [3.159, 1.58, 11.268], [2.344, 4.124, 12.715], [8.309, 4.967, 5.424], [6.22, 1.474, 17.075], [5.387, 8.256, 22.765], [5.388, 5.537, 22.581], [1.89, 6.792, 24.162], [1.889, 5.538, 22.581], [7.288, 4.025, 15.834], [8.883, 6.719, 20.42], [5.385, 1.536, 24.154], [7.194, 9.544, 20.958], [3.635, 0.243, 24.519], [5.04, 0.271, 19.577], [7.136, 9.374, 23.051], [0.137, 4.129, 23.068], [1.884, 3.011, 22.772], [1.682, 5.323, 20.452], [7.134, 2.684, 24.588], [8.884, 1.536, 24.157], [8.887, 3.015, 22.776], [1.891, 2.827, 14.907], [4.617, 0.094, 17.77], [7.094, 4.129, 20.978], [7.136, 7.938, 24.585], [1.88, 0.288, 22.568], [8.891, 5.542, 22.587], [8.884, 0.289, 22.568], [1.889, 8.258, 22.764], [0.393, 6.812, 20.528], [0.135, 2.683, 24.59], [5.385, 0.285, 22.567], [4.679, 6.658, 16.788], [3.637, 4.126, 23.061], [3.279, 7.267, 17.936], [9.475, 1.565, 20.162], [5.419, 5.368, 20.385], [3.638, 7.94, 24.583], [1.96, 10.05, 20.24], [5.723, 4.976, 16.748], [1.301, 1.393, 17.644], [0.158, 10.093, 18.417], [3.579, 4.586, 20.916], [5.388, 6.79, 24.164], [6.502, 8.463, 15.552], [4.275, 7.035, 19.672], [7.548, 6.239, 17.147], [7.134, 0.242, 24.524], [3.64, 5.495, 24.536], [5.546, 4.549, 18.6], [0.595, 3.198, 17.457], [1.953, 1.313, 19.493], [3.638, 9.375, 23.047], [6.757, 6.947, 20.479], [0.219, 4.043, 20.926], [7.138, 5.495, 24.541], [0.068, 5.646, 16.229], [8.888, 8.261, 22.773], [0.166, 9.501, 20.936], [8.848, 3.378, 20.348], [5.387, 3.01, 22.769], [0.145, 5.496, 24.544], [1.884, 1.536, 24.155], [2.227, 5.596, 18.46], [5.443, 8.817, 20.235], [7.502, 8.15, 17.359], [0.757, 8.0, 17.113], [0.139, 9.376, 23.049], [0.132, 0.242, 24.524], [8.89, 6.793, 24.169], [8.925, 10.206, 20.18], [7.137, 4.129, 23.066], [0.245, 7.658, 14.624], [3.635, 2.684, 24.585], [0.142, 7.939, 24.583], [2.117, 4.439, 16.512], [7.893, 2.848, 18.497], [4.733, 10.285, 15.447], [3.585, 9.221, 20.999], [5.769, 8.818, 18.166], [5.359, 9.034, 13.353], [8.7, 8.232, 19.119], [7.893, 0.267, 18.424], [8.952, 4.471, 17.136], [8.351, 2.341, 12.98], [3.944, 1.959, 14.978], [9.015, 5.135, 19.228], [9.127, 9.132, 16.545], [3.196, 1.428, 17.002], [7.674, 1.561, 17.642], [7.384, 2.188, 14.71], [0.767, 6.967, 15.787], [2.968, 9.303, 18.347], [0.801, 10.43, 16.156], [2.265, 6.58, 15.898], [8.664, 1.73, 16.484], [5.942, 9.602, 14.717], [0.031, 9.426, 16.998], [4.201, 3.865, 15.951]]}, "structure_after_r2SCAN": {"cell_angstrom": [10.5, 10.5, 30.0], "elements": "Si O O Si O O O O O O O O O O Si O O O O Si O Si O Si O O O Si O O Si O Si Si O O O O O Si O O Si Si Si Si Si O O O O O O Si Si O O O Si Si Si Si O O O O O O Si Si O O O O O Hf O O Hf Hf O O O Hf Hf O Hf O Hf O O Hf O O O O O O O O O O Hf Hf O Hf O Hf Hf Hf O O Hf O O O O O O O O Hf O O O O O O Hf O O Hf O Hf Hf O Hf O Hf Hf Hf O O O Lu O O O O O O O Lu O Lu O O O P Lu P O O O O P P O", "tags": "011000001100101101111111010100100110011011101011111001101100001100000110122221121212221222111222221221211121111121112211121121211222111122212122111111111111111111111111", "positions_angstrom": [[5.218, 5.362, 8.175], [1.282, 6.164, 11.739], [8.085, 3.826, 9.49], [4.324, 3.213, 6.286], [1.137, 1.319, 6.102], [6.629, 0.207, 6.304], [0.399, 10.289, 8.256], [4.559, 6.758, 7.616], [2.525, 4.525, 10.079], [2.716, 1.435, 12.82], [2.836, 3.386, 5.644], [2.194, 7.564, 6.832], [0.851, 8.106, 10.066], [7.838, 1.337, 8.422], [1.601, 3.32, 9.497], [9.547, 6.069, 10.221], [4.456, 1.588, 6.415], [9.115, 9.344, 9.992], [6.373, 6.829, 11.817], [9.506, 1.577, 12.13], [5.461, 5.445, 9.742], [4.45, 9.761, 9.605], [3.65, 0.09, 10.725], [5.745, 2.689, 11.908], [0.028, 6.51, 5.684], [9.766, -0.012, 12.371], [10.154, 7.907, 7.837], [0.117, 7.0, 11.039], [5.563, 3.87, 5.41], [4.366, 4.037, 7.709], [1.679, 2.673, 13.274], [4.326, 9.26, 6.464], [7.028, 4.199, 6.112], [9.396, 4.768, 9.269], [9.738, 7.856, 12.08], [3.38, 8.829, 8.828], [7.637, 2.713, 6.32], [5.438, 8.844, 10.485], [4.302, 2.625, 11.146], [1.472, 2.885, 6.381], [3.942, 5.869, 11.823], [7.497, 9.233, 12.005], [6.139, 8.418, 11.872], [0.607, 7.782, 6.514], [2.518, 5.16, 11.582], [0.201, 0.11, 6.635], [9.05, 9.24, 11.634], [6.094, 4.268, 12.035], [0.283, 2.434, 12.605], [5.512, 2.057, 13.402], [6.899, -0.232, 14.438], [1.792, 2.91, 7.972], [9.182, 0.542, 6.323], [5.469, 5.584, 11.346], [7.936, 2.217, 9.78], [9.522, 5.233, 7.733], [6.679, 1.972, 10.779], [1.896, 1.995, 10.376], [10.381, 8.952, 9.069], [7.81, 1.194, 6.82], [5.103, 0.162, 6.856], [3.623, 8.076, 7.403], [0.103, 3.8, 9.687], [9.256, 1.703, 10.544], [5.194, 0.178, 8.464], [0.514, 9.245, 5.8], [6.644, 5.122, 7.407], [0.252, 3.848, 5.908], [9.777, 5.136, 6.146], [3.163, 1.509, 11.225], [2.324, 4.047, 12.746], [8.309, 4.967, 5.424], [6.121, 1.032, 17.037], [5.302, 7.638, 22.679], [5.304, 4.92, 22.494], [1.806, 6.174, 24.076], [1.805, 4.92, 22.494], [7.263, 3.585, 15.811], [8.794, 6.232, 20.348], [5.3, 0.918, 24.068], [7.124, 8.989, 20.873], [3.551, -0.374, 24.432], [4.89, -0.192, 19.548], [7.052, 8.756, 22.965], [0.053, 3.511, 22.982], [1.8, 2.394, 22.686], [1.594, 4.77, 20.394], [7.049, 2.066, 24.502], [8.799, 0.919, 24.07], [8.802, 2.397, 22.689], [1.829, 2.563, 14.862], [4.495, -0.326, 17.736], [6.993, 3.537, 20.899], [7.052, 7.32, 24.498], [1.796, -0.33, 22.481], [8.806, 4.925, 22.5], [8.799, -0.328, 22.481], [1.804, 7.641, 22.678], [0.299, 6.243, 20.519], [0.05, 2.065, 24.504], [5.301, -0.332, 22.48], [4.682, 6.227, 16.762], [3.552, 3.508, 22.975], [3.264, 6.816, 17.899], [9.366, 1.033, 20.105], [5.353, 4.83, 20.319], [3.554, 7.322, 24.497], [1.882, 9.593, 20.232], [5.691, 4.535, 16.696], [1.166, 0.933, 17.575], [-0.008, 9.635, 18.302], [3.504, 4.027, 20.824], [5.303, 6.172, 24.077], [6.38, 8.076, 15.454], [4.259, 6.54, 19.623], [7.507, 5.812, 17.07], [7.049, -0.376, 24.437], [3.556, 4.877, 24.449], [5.519, 4.042, 18.523], [0.5, 2.764, 17.418], [1.825, 0.826, 19.409], [3.553, 8.757, 22.961], [6.706, 6.385, 20.45], [0.15, 3.465, 20.84], [7.053, 4.877, 24.455], [0.059, 5.202, 16.155], [8.803, 7.643, 22.687], [0.089, 8.943, 20.829], [8.76, 2.856, 20.261], [5.303, 2.393, 22.683], [0.06, 4.878, 24.458], [1.799, 0.918, 24.069], [2.196, 5.15, 18.443], [5.348, 8.34, 20.163], [7.389, 7.713, 17.266], [0.621, 7.562, 17.022], [0.054, 8.759, 22.963], [0.048, -0.376, 24.438], [8.805, 6.176, 24.083], [8.844, 9.677, 20.092], [7.052, 3.511, 22.98], [0.314, 7.176, 14.503], [3.55, 2.066, 24.498], [0.057, 7.322, 24.496], [2.082, 4.014, 16.549], [7.866, 2.352, 18.399], [4.609, 9.898, 15.382], [3.48, 8.669, 20.922], [5.661, 8.393, 18.101], [5.287, 8.762, 13.249], [8.606, 7.722, 19.008], [7.762, -0.229, 18.363], [8.928, 4.057, 17.087], [8.328, 2.213, 12.968], [3.862, 1.597, 14.928], [8.934, 4.636, 19.171], [9.001, 8.675, 16.406], [3.057, 1.005, 16.926], [7.589, 1.065, 17.566], [7.348, 1.808, 14.661], [0.759, 6.529, 15.724], [2.882, 8.829, 18.287], [0.686, 9.982, 16.056], [2.254, 6.162, 15.921], [8.58, 1.178, 16.404], [5.829, 9.247, 14.659], [-0.102, 8.98, 16.881], [4.158, 3.45, 15.919]]}, "run_times": ["melt and quench of 2 cells with the learned potential PET-MAD, 64 runs (168 atoms): 2,691 to 5,800 s each on 4 vCPUs (AMD EPYC, Intel Xeon).", "r²SCAN relaxation, 128 runs (168 atoms): 142 to 1,393 s each on 16 vCPUs (AMD EPYC, Intel Xeon).", "HSE06 single point, 4 runs (168 atoms): 432 to 876 s each on 16 vCPUs (AMD EPYC, Intel Xeon)."]}